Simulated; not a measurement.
{"formula": "La4CoAl", "space_group": "F-43m", "property": "a calculation that gave no result", "of": {"calculation": "magnetocrystalline anisotropy", "settings": {"functional": "r2SCAN", "self-consistent": false}}, "method": {"name": "magnetocrystalline anisotropy, for the crystal as relaxed in r²SCAN", "program": "dft"}, "notes": ["The remaining notes are on the crystal's structure and ground state.", "r²SCAN puts the magnetic metals Cr, Fe and Co too low in energy beside many of their compounds, so one that has been made can seem unstable, most of all where that element is among its competing phases."], "caution": "The crystal's structure or ground state is in some doubt; see the notes after the results.", "structure": {"cell": {"a": 13.896}, "sites": [["La", "16e", 0.0977, 0.0977, 0.0977], ["La", "24f", 0.311, 0, 0], ["La", "24g", 0.556, 0.25, 0.25], ["Co", "16e", 0.8879, 0.8879, 0.8879], ["Al", "16e", 0.3228, 0.3228, 0.3228]], "relaxed_in": "r²SCAN", "starting_structure": "a guess, made by putting other elements into a known structure and scaling its cell"}, "ground_state": {"method": "r²SCAN", "program": "dft", "energy_above_hull_meV_per_atom": 41, "magnetic_order": "ferromagnetic"}, "notes_on_the_results": {"notes": ["No orbital moments are given, since the spins' response to spin–orbit coupling could not be solved. By its cubic symmetry the crystal has no anisotropy of second order.", "The remaining notes are on the crystal's structure and ground state.", "DFT often gives a metal weak moments that the real one lacks, so this one's may not be real."]}, "run_times": {"this_calculation": ["r²SCAN single point with force-theorem magnetic anisotropy, stopped by an error (24 atoms, 4×4×4 k-mesh, spin-polarised): 5.4 min on 16 vCPUs (Intel Xeon)."]}}